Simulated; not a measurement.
{"formula": "GaV4S8", "space_group": "F-43m", "property": "the band gap in LAK, TASK, mTASK or HLE17, semilocal stand-ins for a hybrid", "method": {"name": "a meta-GGA made for gaps, starting from the crystal as relaxed in r²SCAN", "program": "VASP 6.6.1", "settings": {"functional": "LAK"}, "run_in": "LAK", "in_general": "Each meta-GGA is self-consistent on the ground state's structure and magnetic order, without spin–orbit coupling. Against measured gaps, our mean signed errors for s–p semiconductors and for insulators over 4.5 eV were: TASK +0.1 and −0.5 eV, mTASK +0.4 and +0.5, LAK −0.2 and −2.4, HLE17 −0.3 and −1.7, and r²SCAN −0.6 and −2.5. All were low for oxides with empty d shells, and TASK averaged −0.7 in oxides and fluorides. VASP gives the levels, and our own scripts find the band edges. Any check in GPAW calls Libxc through a wrapper of our own for LAK and HLE17, and makes some of its PAW files afresh.", "caveats": ["The ground state's runs didn't search the filling of the open d or f shell, so a state of lower energy, perhaps with a gap, may have been missed."]}, "values": {"band_gap_in_LAK_in_eV": 0, "excess_of_the_least_direct_gap_over_the_band_gap_in_LAK_in_eV": null}, "structure": {"cell": {"a": 9.703}, "sites": [["Ga", "4a", 0, 0, 0], ["V", "16e", 0.3938, 0.3938, 0.3938], ["S", "16e", 0.1357, 0.1357, 0.1357], ["S", "16e", 0.6284, 0.6284, 0.6284]], "relaxed_in": "r²SCAN", "starting_structure": "a measured one from the Crystallography Open Database"}, "notes_on_the_results": {"notes": ["Band gap in LAK, by VASP, on the structure and in the magnetic order that r²SCAN gave: none, as the valence and conduction bands overlap, by at least 0.19 eV. It is a half-metal, with a gap of 1.23 eV in the majority spin. It keeps the ground state's symmetry and order of moments, so a gapped state with the orbitals or the charges ordered otherwise would be missed.", "Band gap in r²SCAN itself, by our DFT code in the ground state: none, as the valence and conduction bands overlap, by at least 0.31 eV.", "Moments within atomic spheres in LAK: V 1.18 μB (r²SCAN has 1.15)."]}, "run_times": {"this_calculation": ["VASP, LAK ground state and band-edge search, including its r²SCAN start (13 atoms, 5×5×5 k-mesh, spin-polarised): 76 min on 16 vCPUs (Intel Xeon)."]}}